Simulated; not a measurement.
{"formula": "BaYPdSe3", "space_group": "P2_1/m", "property": "optical response and colour of a metal", "method": {"name": "r²SCAN+rVV10", "program": "dft", "known_error": "In our tests on 21 metals, its reflectance near 633 nm missed the measured one by 4 percentage points in the median, but by 19 to 28 in copper, TiN and AuAl₂, and in an earlier test by 38 in VN."}, "notes": ["The spectrum is that of independent particles, without local fields or spin–orbit coupling. The free electrons' damping isn't calculated, but taken as 0.1 eV. The transitions between bands are smeared by 0.1 eV, and their lifetimes, which would smooth peaks and dips, are left out.", "A reflectance is a flat surface's at normal incidence, and the colour is that of its mirror reflection in daylight. They and ε are means over polarisations. The film is free-standing and has that mean ε, and the sunlight is AM1.5G. The sphere is far smaller than the wavelength, and a value for a range is a mean over photon energy.", "The lowest plasmon is taken as the first energy at which ε₁ rises through zero with an ε₂ under 2, or under 5 if that zero is sharp. The strongest peak of energy loss can lie far higher."], "caution": "Some of these results are doubtful; see the notes after them.", "structure": {"cell": {"a": 8.615, "b": 4.211, "c": 9.364, "beta": 105.82}, "sites": [["Ba", "2e", 0.1952, 0.25, 0.2398], ["Y", "2e", 0.6812, 0.25, 0.157], ["Pd", "2e", 0.0934, 0.25, 0.5698], ["Se", "2e", 0.1066, 0.25, 0.8718], ["Se", "2e", 0.5486, 0.25, 0.8378], ["Se", "2e", 0.7761, 0.25, 0.4742]], "relaxed_in": "r²SCAN+rVV10", "starting_structure": "a calculated one from the Alexandria database"}, "values": {"unscreened_plasma_energy_of_free_electrons_eV": 1.52, "least_unscreened_plasma_energy_over_polarisations_eV": 0.34, "polarisation_of_plasmon_and_onset": "in the direction in which the crystal conducts best", "lowest_plasmon_eV": 1.0, "interband_onset_eV": null, "width_of_clear_window_above_plasmon_eV": 0.28, "reflectance_percent": {"450 nm": 27, "550 nm": 23, "633 nm": 25, "650 nm": 24}, "permittivity_at_633_nm": {"ε1": 8.1, "ε2": 2.5}, "interband_ε2": {"0.5 eV": 5.5, "0.75 eV": 2.8, "1 eV": 1.4, "1.25 eV": 1.7, "1.5 eV": 2.4, "2 eV": 2.7, "3 eV": 5.3, "5 eV": 7.4}, "colour_CIELAB": {"L*": 56, "a*": 2, "b*": -5, "C*": 5}, "sunlight_absorbed_by_an_opaque_piece_percent": 75, "daylight_through_a_10_nm_film_percent": 68, "width_of_hyperbolic_range_eV": 0.35, "absorption_of_a_small_sphere_in_water_um2_per_um3": {"400 to 700 nm": 6.1, "700 to 1350 nm": 3.2}, "mean_interband_ε2_from_800_to_2500_nm": 2.6}, "ground_state": {"method": "r²SCAN+rVV10", "program": "dft", "energy_above_hull_meV_per_atom": 54, "magnetic_order": "none"}, "notes_on_the_results": {"notes": ["The free electrons' plasma energy is 1.52 eV (2.6 along b, 0.4 along c and 0.3 perpendicular to the bc plane). The plasmon is given for light polarised in the direction in which the crystal conducts best. With the transitions between bands, the lowest plasmon lies at 1.00 eV, where that polarisation's ε₁ rises through zero and ε₂, with the free electrons' part, is 1.5.", "Up to 8 eV, the mean ε₂ of the transitions between bands has local peaks of 5.9 at 0.6 eV, 3.0 at 1.4 eV, 7.4 at 5.0 eV and 7.3 at 6.8 eV. For light polarised in the direction in which the crystal conducts best, the ε₂ of the transitions between bands is already over 1 at 0.3 eV, the lowest energy that is looked at, so no onset is given. But it falls under 1 higher up. Counting only energies below 5 eV, it stays there longest from 0.93 eV, and that stretch ends at 1.28 eV. It stays under 1 from the plasmon up to 1.28 eV, which is a clear window of 0.28 eV.", "At 633 nm, depending on the polarisation, the reflectance runs from 22 to 27%, a contrast of 5 points.", "Between 0.5 and 5 eV, a small sphere of it in water absorbs with its most prominent peak at 0.87 eV, where its cross-section for each volume is 15 μm² per μm³ and ε is −3.1 + 2.3i for the polarisation that absorbs most. By 5 eV that cross-section has risen further, to 35. The sphere's plasmon needs ε₁ near −3.5 and a small ε₂.", "From 0.56 eV to 0.91 eV the crystal is hyperbolic: ε₁ is negative for one polarisation and positive for another, and in both larger in size than ε₂. The loss matters least at 0.80 eV, where ε is −5.6 + 3.2i along b and 8.7 + 1.6i at 29° from a. Its lower end is set by the negative ε₁, and just beyond it ε is −14 + 14i along b. Its upper end is set by the negative ε₁, and just beyond it ε is −1.7 + 1.9i along b.", "Its free electrons move almost only along one direction. Such a metal often opens a gap by a Peierls distortion, which needs a larger cell or less symmetry than the relaxation allows."]}, "run_times": {"this_property": ["r²SCAN+rVV10 single point with independent-particle optics (12 atoms, 192 k-points, 208 bands, k·p interpolation between the k-points): 73 s on 16 vCPUs (Intel Xeon)."]}}